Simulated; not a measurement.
{"formula": "Ti2IBr3", "space_group": "Pmn2_1", "property": "band gap", "method": {"name": "HSE06, without phonons or spin–orbit coupling, but for the values that name the coupling", "program": "dft", "known_error": "In our tests on 44 magnetic insulators of 3d metals, HSE06 missed the measured gap, mostly an edge of absorption, by 0.7 eV on average, and was usually too wide."}, "notes": ["HSE06's band edges were sought on its k-mesh, at points where the ground state's bands lie at or near their edges, and where its own levels pointed to a narrower gap. So a place that symmetry doesn't fix is usually taken from those bands, and is only rough.", "Excitations within a partly filled d shell can absorb light far below this gap.", "That is with the moments along c, and is only an estimate, since a magnet's band edges may be other states in the two methods.", "Coordinates of k are in the reciprocal axes of the conventional cell.", "The remaining notes are on the crystal's structure and ground state.", "r²SCAN+U+rVV10 can choose the wrong magnetic order, or give one to a crystal that really has none."], "caution": "The crystal's structure or ground state is in some doubt; see the notes after the results.", "structure": {"cell": {"a": 3.987, "b": 6.848, "c": 12.922}, "sites": [["Ti", "2a", 0, -0.0855, 0], ["Ti", "2a", 0, 0.58, 0.5006], ["I", "2a", 0, 0.2527, 0.864], ["Br", "2a", 0, 0.2481, 0.3848], ["Br", "2a", 0, 0.5803, 0.1153], ["Br", "2a", 0, 0.9165, 0.614]], "relaxed_in": "r²SCAN+U+rVV10 (U = 1.4 eV on Ti)", "starting_structure": "a calculated one from the Open Quantum Materials Database"}, "values": {"band_gap_eV": 2.57, "gap_type": "indirect", "valence_top_at": "zone-boundary point k = (0.5, 0, 0)", "conduction_bottom_at": "Γ", "least_direct_gap_eV": 2.74, "least_direct_gap_at": "near k = (0.35, 0.5, 0.06)", "band_gap_with_spin_orbit_eV": 2.55, "sizes_of_the_largest_moments_within_atomic_spheres_μB": {"Ti": 1.61}}, "ground_state": {"method": "r²SCAN+U+rVV10", "program": "dft", "energy_above_hull_meV_per_atom": 10, "band_gap_eV": 2.09, "band_gap_with_spin_orbit_eV": 2.07, "magnetic_order": "antiferromagnetic"}, "notes_on_the_results": {"notes": ["The gap with spin–orbit coupling is HSE06's, less the 0.02 eV that the coupling takes from the gap in r²SCAN+U+rVV10 on this structure.", "The remaining notes are on the crystal's structure and ground state.", "The crystal's relaxation moved far from the starting structure."]}, "run_times": {"this_property": ["HSE06 single point with band energies, 2 runs (12 atoms, 30 k-points, bands at 8 k-points, spin-polarised): 63 s to 2.5 min each on 16 vCPUs.", "PBEsol+U single point, 2 runs (12 atoms, 8 k-points, spin-polarised): 12 to 14 s each on 4 vCPUs (Intel Xeon).", "PBEsol+U search for the lowest filling of the orbitals (12 atoms, 8 k-points, spin-polarised, light settings): 44 s on 4 vCPUs (Intel Xeon).", "Together these used 61 vCPU-minutes."]}}